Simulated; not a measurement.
{"material": "amorphous SiO₂/largely crystalline HfO₂ with an oxide layer of 75% Al and 25% Ag", "family": "dipole layers between amorphous silica and largely crystalline hafnia", "design": {"dopant": "Al", "codopant": "Ag", "share": 25}, "added_cations_1e14_per_cm2": {"Ag": 1.81, "Al": 5.44}, "method": "Learned potentials made this structure. NEP89 quenched the two films, and PET-MAD relaxed them, and then, with every mass set to 25 u, melted the middle of the stack at 5000 K, held it at 3200 K for 4.5 ps, cooled it to 1400 K in 9 ps and then to 100 K, and relaxed it. r²SCAN at 500 eV (PAW, Γ point, dipole correction) then relaxed it for up to 12 steps, towards 0.12 eV/Å. Atoms tagged 0 stayed where the potentials put them, and those tagged 2 moved as one body. The undoped stacks' and crystalline oxides' values were calculated beforehand in the DFT code, with the same PAW files. A threshold shift is the vacuum step of a blank, which is the same stack with a layer of HfO₂, less this stack's.", "check_against_measurements": "This method missed its check: for six elements, differences between mean shifts were 0.32 V off, where 0.25 was allowed and predicting no change gives 0.44. That supports a large change's direction, and not its size. The other quantities are unchecked. No measured shift was compared for Ag. Measured with Al alone, in other stacks: +40 mV for each 10¹⁴/cm² (Suarez-Segovia et al., IEEE Electron Device Letters), and +0.12 V for 0.56 nm of its oxide (Zheng et al., IEEE Transactions on Electron Devices, 2022).", "limits": "There is no silicon channel, gate metal or fixed charge, and the layer was put at the interface by hand. The potentials have no explicit long-range electrostatics. PET-MAD's energies favour large dipoles more than r²SCAN's do, so it probably exaggerates differences between layers. The slab's free faces can set its gap. The melt's height is fixed by an assumed volume for each oxide, which the added thickness mostly repeats.", "note": "This is one small glass. Its step scatters from glass to glass by 0.6 to 1.2 V, depending on the layer, so only the mean of many is a prediction. A state's shares are as the DFT code divides it among the atoms, and another division would give other shares.", "zero_of_the_shifts": "The blank only adds HfO₂ to HfO₂, which should shift nothing, yet its vacuum step lies 0.26 ± 0.05 V from that of the stack with no layer, for an unknown cause. So the zero of these shifts is unsure by about that much, and those from the blank were mostly more negative than the measured ones.", "threshold_shift_of_all_cells_V": {"mean": -0.353, "standard_error": 0.078, "cells": 125, "mean_from_the_stack_with_no_layer": -0.095}, "r2SCAN": {"vacuum_step_hafnia_less_silica_eV": -2.171, "slab_gap_eV": 2.846, "highest_filled_state_shares": {"O": 0.5, "Si": 0.0, "Hf": 0.02, "Al": 0.02, "Ag": 0.46}, "lowest_empty_state_shares": {"O": 0.39, "Si": 0.0, "Hf": 0.61, "Al": 0.0, "Ag": 0.0}, "threshold_shift_V": 1.397, "largest_force_left_eV_per_angstrom": 0.114, "dopants": {"Ag": {"effective_coordination_number": 3.91, "oxygen_bond_angstrom": 2.406, "share_of_its_oxygens_on_Si": 0.56, "share_of_its_oxygens_on_Hf": 0.44}, "Al": {"effective_coordination_number": 4.09, "oxygen_bond_angstrom": 1.793, "share_of_its_oxygens_on_Si": 0.33, "share_of_its_oxygens_on_Hf": 0.62}}, "Si_O_Si_bridges": 44, "oxygens_on_one_Si": 8, "O_O_bonds": 0}, "structure_from_the_learned_potentials": {"cell_angstrom": [10.5, 10.5, 29.0], "elements": "O O O O O O Si O O O O Si O Si O O O O O O Si Si O O O Si O O Si Si O O Si O O O Si Si O O O Si O Si O Si O O O O O Si Si Si O O Si Si O Si O Si O Si O O O Si O O O Si O O O Hf O O O Hf Hf Hf O O O Hf Hf O O O O O O O O O O O Hf O O Hf O Hf O Hf O O Hf Hf O O Hf O O Hf Hf Hf O O O O O Hf Hf Hf O O O O O O Hf O O O Hf Hf O O Hf Hf O O O O O O O Al O Ag Ag O O Al Al Al Al Al O O", "tags": "100011010110110101000100011010111101001101001011100110001101101100100010121122221211212212122221111112212112212121122112222121111212211211122212111111111111111111", "positions_angstrom": [[4.476, 3.613, 14.581], [0.661, 9.747, 8.429], [6.392, 0.08, 6.164], [7.056, 6.276, 8.054], [7.571, 1.457, 12.204], [6.612, 4.734, 10.096], [3.548, 4.322, 8.675], [1.09, 7.982, 12.594], [1.014, 5.761, 5.806], [9.657, 8.285, 15.18], [7.853, 6.4, 12.191], [2.032, 4.522, 6.105], [6.79, 8.474, 11.173], [6.897, 9.744, 10.14], [0.21, 8.219, 6.311], [8.721, 2.384, 9.864], [8.786, 9.761, 7.153], [3.807, 5.299, 9.929], [6.623, 9.384, 8.578], [3.448, 2.837, 9.323], [7.683, 5.137, 8.984], [7.721, 7.99, 12.414], [4.848, 4.446, 7.706], [6.923, 8.059, 6.228], [3.56, 4.6, 5.453], [10.215, 6.557, 9.764], [3.309, 6.751, 11.967], [0.083, 6.417, 8.217], [1.711, 9.832, 9.672], [8.781, 2.547, 8.178], [8.454, 10.243, 10.215], [3.256, 4.137, 12.269], [1.911, 7.357, 11.403], [7.414, 9.802, 15.927], [0.452, 0.403, 6.05], [10.067, 2.293, 12.352], [10.4, 6.648, 6.607], [6.131, 1.59, 6.731], [0.986, 6.191, 10.689], [9.106, 8.898, 12.354], [1.228, 3.154, 5.656], [3.741, 2.941, 13.277], [7.602, 1.926, 7.29], [0.953, 1.858, 6.617], [9.805, 8.085, 10.034], [5.069, 4.354, 6.099], [8.895, 5.667, 9.961], [5.873, 10.416, 13.433], [5.525, 5.364, 12.205], [2.431, 1.623, 7.226], [10.278, 2.245, 7.671], [8.682, 2.473, 11.559], [6.007, 0.976, 12.24], [3.51, 1.493, 8.418], [5.62, 2.829, 5.779], [5.017, 1.381, 7.884], [7.992, 8.367, 15.414], [7.057, 5.098, 11.643], [8.871, 6.285, 6.121], [3.993, 5.348, 11.549], [2.29, 8.424, 10.209], [7.275, 6.494, 6.462], [7.998, 3.887, 12.082], [9.69, 9.446, 10.892], [2.263, 4.556, 7.717], [8.531, 4.134, 8.046], [5.846, 0.323, 10.724], [10.399, 9.663, 6.983], [6.222, 5.468, 5.707], [3.064, 0.186, 9.228], [0.596, 10.282, 10.826], [7.186, 9.444, 7.043], [7.696, 9.297, 18.981], [3.999, 10.269, 23.535], [3.933, 9.311, 19.726], [9.218, 8.052, 19.477], [9.236, 2.622, 21.533], [7.496, 7.829, 23.489], [7.502, 10.271, 23.538], [5.747, 3.87, 23.117], [5.636, 2.783, 19.294], [7.498, 1.211, 22.012], [8.905, 1.57, 17.878], [7.49, 1.482, 19.928], [3.997, 2.576, 23.485], [0.386, 1.532, 17.109], [4.002, 6.456, 22.012], [9.249, 0.092, 21.724], [2.52, 9.178, 17.541], [3.996, 5.019, 23.543], [0.465, 9.015, 19.135], [2.242, 2.616, 21.532], [0.502, 5.016, 23.547], [9.244, 7.87, 21.532], [5.751, 0.093, 21.72], [7.26, 3.951, 19.077], [1.847, 6.827, 17.818], [5.798, 6.072, 18.246], [2.413, 2.763, 19.406], [7.608, 6.783, 19.821], [9.625, 4.502, 18.284], [5.751, 9.121, 23.11], [5.744, 2.619, 21.529], [3.862, 5.344, 18.003], [7.497, 5.021, 23.547], [9.002, 2.914, 19.423], [4.06, 4.012, 19.719], [0.492, 2.574, 23.488], [9.246, 3.871, 23.122], [5.724, 7.804, 19.297], [5.75, 5.34, 21.728], [3.994, 1.435, 19.827], [7.499, 6.459, 22.017], [3.885, 6.711, 19.727], [7.049, 4.442, 16.155], [2.252, 9.118, 23.11], [0.502, 6.453, 22.015], [7.694, 5.55, 17.602], [2.418, 2.114, 13.58], [2.258, 7.865, 21.525], [7.491, 2.578, 23.49], [4.006, 7.827, 23.483], [9.25, 5.344, 21.735], [2.289, 8.122, 19.446], [3.998, 1.207, 22.01], [3.64, 8.342, 16.065], [0.495, 6.525, 19.982], [5.874, 1.008, 18.077], [0.447, 2.135, 19.559], [0.507, 7.824, 23.482], [4.827, 3.559, 17.428], [2.25, 5.338, 21.725], [9.25, 9.122, 23.115], [4.439, 10.2, 15.854], [9.729, 6.988, 17.781], [0.5, 10.265, 23.541], [0.559, 8.38, 16.855], [4.053, 0.066, 18.109], [1.893, 4.382, 18.309], [2.247, 0.09, 21.721], [0.498, 1.206, 22.015], [2.248, 3.87, 23.118], [0.027, 10.227, 16.792], [5.751, 7.868, 21.525], [0.483, 0.033, 13.83], [7.548, 7.17, 16.393], [4.043, 6.396, 16.228], [1.759, 8.296, 15.219], [5.07, 8.652, 17.643], [6.026, 0.181, 15.15], [7.249, 8.076, 13.965], [5.562, 5.98, 14.564], [8.531, 2.202, 14.986], [0.216, 2.319, 15.345], [2.383, 1.448, 17.797], [0.71, 1.709, 13.637], [7.544, 0.451, 18.361], [0.541, 5.634, 18.423], [0.488, 8.865, 13.939], [5.67, 3.335, 15.836], [6.432, 1.836, 15.463], [4.904, 2.142, 12.42]]}, "structure_after_r2SCAN": {"cell_angstrom": [10.5, 10.5, 29.0], "elements": "O O O O O O Si O O O O Si O Si O O O O O O Si Si O O O Si O O Si Si O O Si O O O Si Si O O O Si O Si O Si O O O O O Si Si Si O O Si Si O Si O Si O Si O O O Si O O O Si O O O Hf O O O Hf Hf Hf O O O Hf Hf O O O O O O O O O O O Hf O O Hf O Hf O Hf O O Hf Hf O O Hf O O Hf Hf Hf O O O O O Hf Hf Hf O O O O O O Hf O O O Hf Hf O O Hf Hf O O O O O O O Al O Ag Ag O O Al Al Al Al Al O O", "tags": "100011010110110101000100011010111101001101001011100110001101101100100010121122221211212212122221111112212112212121122112222121111212211211122212111111111111111111", "positions_angstrom": [[4.183, 3.51, 14.379], [0.661, 9.747, 8.429], [6.392, 0.08, 6.164], [7.056, 6.276, 8.054], [7.361, 1.47, 12.167], [6.574, 4.73, 10.063], [3.548, 4.322, 8.675], [0.938, 8.015, 12.423], [1.014, 5.761, 5.806], [9.227, 8.148, 15.005], [7.702, 6.359, 12.204], [2.032, 4.522, 6.105], [6.709, 8.45, 11.101], [6.867, 9.746, 10.116], [0.21, 8.219, 6.311], [8.609, 2.354, 9.834], [8.786, 9.761, 7.153], [3.771, 5.349, 9.895], [6.623, 9.384, 8.578], [3.448, 2.837, 9.323], [7.683, 5.137, 8.984], [7.564, 7.949, 12.365], [4.848, 4.446, 7.706], [6.923, 8.059, 6.228], [3.56, 4.6, 5.453], [10.192, 6.533, 9.75], [3.22, 6.734, 11.996], [0.083, 6.417, 8.217], [1.71, 9.83, 9.661], [8.781, 2.547, 8.178], [8.423, 10.228, 10.29], [3.036, 4.106, 12.108], [1.86, 7.349, 11.341], [7.024, 9.704, 15.926], [0.452, 0.403, 6.05], [9.899, 2.185, 12.245], [10.4, 6.648, 6.607], [6.131, 1.59, 6.731], [0.978, 6.15, 10.644], [9.014, 8.794, 12.362], [1.228, 3.154, 5.656], [3.483, 2.86, 13.066], [7.602, 1.926, 7.29], [0.953, 1.858, 6.617], [9.762, 8.06, 10.019], [5.069, 4.354, 6.099], [8.876, 5.652, 9.985], [5.617, 10.358, 13.248], [5.39, 5.268, 12.178], [2.431, 1.623, 7.226], [10.278, 2.245, 7.671], [8.516, 2.428, 11.5], [5.807, 0.962, 12.108], [3.51, 1.493, 8.418], [5.62, 2.829, 5.779], [5.017, 1.381, 7.884], [7.6, 8.254, 15.319], [6.931, 5.049, 11.629], [8.871, 6.285, 6.121], [3.868, 5.324, 11.515], [2.291, 8.408, 10.167], [7.275, 6.494, 6.462], [7.894, 3.856, 12.069], [9.673, 9.401, 10.897], [2.263, 4.556, 7.717], [8.531, 4.134, 8.046], [5.769, 0.316, 10.599], [10.399, 9.663, 6.983], [6.222, 5.468, 5.707], [3.064, 0.186, 9.228], [0.57, 10.253, 10.816], [7.186, 9.444, 7.043], [7.268, 9.032, 18.641], [3.548, 9.97, 23.19], [3.535, 9.023, 19.414], [8.788, 7.806, 19.159], [8.784, 2.323, 21.188], [7.044, 7.53, 23.144], [7.05, 9.972, 23.193], [5.296, 3.571, 22.772], [5.236, 2.472, 18.969], [7.047, 0.912, 21.668], [8.439, 1.323, 17.497], [7.03, 1.205, 19.573], [3.546, 2.277, 23.14], [-0.021, 1.304, 16.846], [3.55, 6.157, 21.667], [8.797, -0.207, 21.379], [2.113, 8.906, 17.238], [3.545, 4.72, 23.198], [0.055, 8.729, 18.884], [1.79, 2.317, 21.187], [0.051, 4.717, 23.202], [8.792, 7.571, 21.187], [5.299, -0.206, 21.375], [6.823, 3.698, 18.766], [1.394, 6.563, 17.522], [5.365, 5.816, 17.953], [1.996, 2.503, 19.077], [7.196, 6.502, 19.479], [9.187, 4.231, 17.978], [5.3, 8.822, 22.765], [5.293, 2.32, 21.184], [3.45, 5.074, 17.701], [7.046, 4.722, 23.202], [8.524, 2.593, 19.075], [3.637, 3.717, 19.407], [0.041, 2.275, 23.143], [8.794, 3.572, 22.777], [5.3, 7.562, 18.95], [5.299, 5.041, 21.383], [3.56, 1.146, 19.504], [7.047, 6.16, 21.672], [3.444, 6.422, 19.409], [6.707, 4.299, 15.869], [1.801, 8.819, 22.765], [0.051, 6.154, 21.67], [7.326, 5.332, 17.39], [2.186, 1.988, 13.342], [1.806, 7.566, 21.18], [7.04, 2.278, 23.145], [3.554, 7.528, 23.138], [8.799, 5.045, 21.39], [1.888, 7.837, 19.125], [3.547, 0.908, 21.665], [3.221, 8.104, 15.724], [0.038, 6.22, 19.658], [5.428, 0.715, 17.732], [0.002, 1.873, 19.158], [0.056, 7.525, 23.137], [4.458, 3.314, 17.147], [1.799, 5.039, 21.38], [8.798, 8.823, 22.77], [4.036, 9.975, 15.543], [9.288, 6.71, 17.476], [0.049, 9.966, 23.196], [0.155, 8.133, 16.601], [3.609, -0.194, 17.797], [1.467, 4.118, 17.99], [1.795, -0.209, 21.376], [0.046, 0.907, 21.67], [1.797, 3.57, 22.773], [-0.386, 9.983, 16.612], [5.3, 7.569, 21.18], [0.224, -0.076, 13.774], [7.087, 7.044, 16.226], [3.594, 6.17, 15.955], [1.313, 8.039, 14.968], [4.635, 8.388, 17.303], [5.623, 0.056, 14.964], [6.905, 8.126, 13.841], [5.345, 5.945, 14.515], [8.218, 2.217, 14.699], [-0.071, 2.225, 15.146], [1.986, 1.192, 17.48], [0.497, 1.583, 13.508], [7.11, 0.082, 17.729], [0.107, 5.354, 18.098], [0.074, 8.758, 13.722], [5.354, 3.169, 15.602], [6.123, 1.671, 15.284], [4.674, 2.099, 12.216]]}, "run_times": ["melt and quench of 2 cells with the learned potential PET-MAD, 64 runs (162 atoms): 2,179 to 6,500 s each on 4 vCPUs (AMD EPYC, Intel Xeon).", "r²SCAN relaxation, 127 runs (162 atoms): 92 to 948 s each on 16 vCPUs (AMD EPYC, Intel Xeon).", "HSE06 single point, 4 runs (162 atoms): 328 to 1,134 s each on 16 vCPUs (AMD EPYC, Intel Xeon)."]}